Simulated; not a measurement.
{"formula": "K4La3ScS8", "space_group": "R-3m", "property": "electric field gradients and quadrupole couplings", "method": {"name": "r²SCAN+rVV10", "program": "dft", "known_error": "In our tests on 74 crystals, 83 quadrupole couplings of various elements lay typically 10% from the measured ones, and within 25% four times in five, though small ones can be far off."}, "notes": ["The gradients are for atoms at rest. Vzz is the tensor's principal value of largest size. A coupling is the size of eQVzz/h, for the isotope's tabulated quadrupole moment Q (Stone, IAEA, INDC(NDS)-0833, 2021). A site's number counts its element's sites in the structure's order.", "The remaining notes are on the crystal's structure and ground state.", "The gap in r²SCAN+rVV10 is typically 20 to 30% too narrow, by our tests."], "values": {"sites": {"K1": {"Vzz_1e21_V_per_m2": -0.85, "asymmetry": 0.0, "isotope": "39K", "quadrupole_coupling_size_MHz": 1.24, "highest_NQR_line_MHz": 0.619}, "K2": {"Vzz_1e21_V_per_m2": -1.67, "asymmetry": 0.42, "isotope": "39K", "quadrupole_coupling_size_MHz": 2.43, "highest_NQR_line_MHz": 1.25}, "La": {"Vzz_1e21_V_per_m2": 7.59, "asymmetry": 0.36, "isotope": "139La", "quadrupole_coupling_size_MHz": 37.8, "highest_NQR_line_MHz": 7.99}, "Sc": {"Vzz_1e21_V_per_m2": 0.43, "asymmetry": 0.0, "Vzz_axis": "along c", "isotope": "45Sc", "quadrupole_coupling_size_MHz": 2.31, "highest_NQR_line_MHz": 0.495}, "S1": {"Vzz_1e21_V_per_m2": 1.09, "asymmetry": 0.0, "isotope": "33S", "quadrupole_coupling_size_MHz": 1.83, "highest_NQR_line_MHz": 0.913}, "S2": {"Vzz_1e21_V_per_m2": 3.19, "asymmetry": 0.22, "isotope": "33S", "quadrupole_coupling_size_MHz": 5.35, "highest_NQR_line_MHz": 2.7}}}, "structure": {"cell": {"a": 8.326, "c": 21.782}, "sites": [["K", "3a", 0, 0, 0], ["K", "9e", 0.5, 0, 0], ["La", "9d", 0.5, 0, 0.5], ["Sc", "3b", 0, 0, 0.5], ["S", "6c", 0, 0, 0.2386], ["S", "18h", 0.1557, 0.8443, 0.5679]], "relaxed_in": "r²SCAN+rVV10", "starting_structure": "a calculated one from the Alexandria database"}, "ground_state": {"method": "r²SCAN+rVV10", "program": "dft", "energy_above_hull_meV_per_atom": 32, "magnetic_order": "none"}, "run_times": {"this_property": ["r²SCAN+rVV10 single point with electric field gradients (16 atoms, 108 k-points): 30 s on 4 vCPUs (Intel Xeon)."]}}